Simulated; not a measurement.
{"formula": "Cd4Te3Se", "space_group": "P-43m", "property": "Seebeck coefficient against doping and temperature", "of": {"carriers": "electrons"}, "method": {"name": "Boltzmann equation at a constant relaxation time, on r²SCAN's bands with spin–orbit coupling and without rVV10", "program": "The DFT code and BoltzTraP2 26.3.1", "known_error": "In our tests on 18 doped crystals with gaps under 1 eV in r²SCAN, it missed 76 measured coefficients by 24 μV/K in the median, and nine in ten by under 100."}, "notes": ["BoltzTraP2 interpolated the bands from 58 k-points that symmetry leaves distinct, and misses further points near the edges by about 1 meV.", "Each mass is that of one parabolic band with as many electrons and the same conductivity or Seebeck coefficient. Those are of the electrons alone, and count the undoped crystal's own among them.", "While one sign of carrier conducts, the coefficient depends on how the relaxation time changes with energy, and not on its length. The second set of values has scattering in proportion to the density of states, which in doped crystals missed measurements by more, nearly always falling short, and sometimes had the wrong sign.", "The highest power factor is sought among the dopings of 10¹⁷ to 10²¹ per cm³ that give the coefficient the carriers' own sign, and leave the Fermi level within 0.5 eV of the gap.", "Doping only moves the Fermi level in the static crystal's bands, which is crude at 10²¹ per cm³. Phonon drag and polarons are left out, and whether the crystal can be so doped or so heated isn't calculated.", "The remaining notes are on the crystal's structure and ground state.", "Without spin–orbit coupling, a narrow gap in r²SCAN+rVV10 of a compound of Sb, Te, Hg or Tl can be too wide as well as too narrow.", "With spin–orbit coupling a gap in r²SCAN+rVV10 is usually too narrow, so it needn't be nearer the real one than the gap without."], "caution": "Some of these results are doubtful; see the notes after them.", "values": {"net_doping_per_cm3": [1e+18, 1e+19, 1e+20, 1e+21], "seebeck_coefficient_microvolt_per_K": {"300 K": [-194, -64, null, null], "600 K": [-284, -120, null, null], "900 K": [-340, -167, null, null]}, "seebeck_coefficient_with_scattering_by_density_of_states_microvolt_per_K": {"300 K": [-142, -28, null, null], "600 K": [-222, -65, null, null], "900 K": [-273, -100, null, null]}, "conductivity_over_relaxation_time_1e18_per_ohm_m_s": {"300 K": [0.28, 2.3, null, null], "600 K": [0.25, 2.2, null, null], "900 K": [0.22, 2.0, null, null]}, "undoped_seebeck_coefficient_microvolt_per_K": {"600 K": -498, "900 K": -329}, "undoped_seebeck_coefficient_with_scattering_by_density_of_states_microvolt_per_K": {"600 K": -689, "900 K": -455}, "undoped_conductivity_over_relaxation_time_1e18_per_ohm_m_s": {"600 K": 0.0011, "900 K": 0.029}, "undoped_carriers_of_each_sign_per_cm3": {"600 K": 3600000000000000.0, "900 K": 1.1e+17}, "fermi_level_above_the_conduction_band_bottom_eV": {"300 K": [0.02, 0.16, null, null], "600 K": [-0.03, 0.14, null, null], "900 K": [-0.11, 0.11, null, null]}, "conductivity_mass_in_electron_masses": {"300 K": [0.1, 0.12, null, null], "600 K": [0.11, 0.13, null, null], "900 K": [0.13, 0.14, null, null]}, "seebeck_mass_in_electron_masses": {"300 K": [0.091, 0.1, null, null], "600 K": [0.097, 0.1, null, null], "900 K": [0.1, 0.11, null, null]}, "highest_power_factor_over_relaxation_time_1e10_W_per_m_K2_s": {"300 K": 1.1, "600 K": 3.1, "900 K": 5.8}, "doping_at_that_power_factor_per_cm3": {"300 K": 2e+18, "600 K": 8e+18, "900 K": 2e+19}, "seebeck_coefficient_at_that_power_factor_microvolt_per_K": {"300 K": -135, "600 K": -133, "900 K": -130}, "gap_of_these_bands_eV": 0.84}, "structure": {"cell": {"a": 6.414}, "sites": [["Cd", "4e", 0.2409, 0.2409, 0.2409], ["Te", "3c", 0, 0.5, 0.5], ["Se", "1a", 0, 0, 0]], "relaxed_in": "r²SCAN+rVV10", "starting_structure": "an ordered model of a disordered alloy, made by putting other elements into a structure from the Materials Project or the Crystallography Open Database and relaxing it with the learned potential PET-OMat"}, "ground_state": {"method": "r²SCAN+rVV10", "program": "dft", "energy_above_hull_meV_per_atom": 11, "magnetic_order": "none"}, "notes_on_the_results": {"notes": ["The bands have a gap of 0.84 eV, against a gap of 1.07 eV without spin–orbit coupling.", "Within 0.3 eV of their bottom, the conduction bands have minima at Γ (one valley).", "The undoped values hang on the gap, and the coefficient above all on the assumption that electrons and holes have the same relaxation time. At 600 K they hold only for a perfect crystal, since a real one's defects can outnumber so few carriers. At 300 K the gap is too wide for the sums to give them.", "A null Seebeck coefficient at one doping is where the Fermi level would lie over 0.5 eV beyond the gap, which wasn't calculated."]}, "run_times": {"this_property": ["r²SCAN single point, 2 runs (8 atoms): 7 s (32 k-points) and 11 s (128 k-points) on 4 vCPUs (AMD EPYC).", "r²SCAN single point with band energies, 2 runs (8 atoms, 32 k-points): 4 s (bands at 2 k-points) and 7 s (bands at 19 k-points) on 4 vCPUs (AMD EPYC).", "r²SCAN+SOC single point with band energies, 2 runs (8 atoms, 32 k-points): 25 s (bands at 10 k-points) and 41 s (bands at 14 k-points) on 4 vCPUs (AMD EPYC).", "r²SCAN+SOC single point with band energies, 2 runs (8 atoms, 32 k-points): 13 s (bands at 16 k-points) and 24 s (bands at 46 k-points) on 16 vCPUs (AMD EPYC).", "BoltzTraP2, band interpolation and Boltzmann transport (8 atoms, 12 bands, 58 irreducible k-points): 5 s on 4 vCPUs (AMD EPYC).", "BoltzTraP2, band interpolation and search for valleys (8 atoms, 12 bands, 58 irreducible k-points): 5 s on 4 vCPUs (AMD EPYC).", "Together these used 17 vCPU-minutes."]}}